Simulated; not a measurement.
{"formula": "Mn2GeS4", "space_group": "Pnma", "property": "electronic permittivity and Born charges", "method": {"name": "HSE06 perturbation theory, with the ions held, on the structure from r²SCAN, in its magnetic order", "program": "dft", "known_error": "In our tests of HSE06 on 15 magnetic insulators, beside four in which it gave no value or didn't finish, the electronic permittivity was typically 6% from the measured one, and no crystal's mean error was much over 10%, except in two compounds of Eu, whose values were 20 and 51% too high."}, "notes": ["The indices and the reflectance, at normal incidence, hold well below the gap and above the vibrations, and the polarisability is by Clausius and Mossotti's relation. A single permittivity is a mean over directions, and the single index and the reflectance follow from the mean electronic permittivity. The principal indices are listed lowest first, and the birefringence is their spread.", "Tensors have x along a and y in the plane of a and b, and a Born tensor is that of the atom at its site's listed position, with a row for each direction of the field. An element's sites are numbered in the structure's order.", "The structure's stability wasn't tested in HSE06.", "The remaining notes are on the crystal's structure and ground state.", "r²SCAN can choose the wrong magnetic order, or give one to a crystal that really has none."], "caution": "Some of these results are doubtful; see the notes after them.", "structure": {"cell": {"a": 12.717, "b": 7.403, "c": 6.021}, "sites": [["Mn", "4a", 0, 0, 0], ["Mn", "4c", 0.2287, 0.25, 0.4933], ["Ge", "4c", 0.4105, 0.25, 0.9146], ["S", "4c", 0.0702, 0.25, 0.7426], ["S", "4c", 0.4073, 0.25, 0.2789], ["S", "8d", 0.1677, 0.5157, 0.2495]], "relaxed_in": "r²SCAN", "starting_structure": "a calculated one from the Materials Project"}, "values": {"electronic_permittivity": 5.98, "refractive_index": 2.45, "principal_refractive_indices": [2.392, 2.393, 2.55], "birefringence": 0.158, "reflectance_below_the_gap": 0.176, "electronic_polarisability_Å3_per_formula_unit": 21.1, "electronic_permittivity_tensor": [[5.72, 0, 0], [0, 5.73, 0], [0, 0, 6.5]], "born_charges_e": [{"site": "Mn1", "mean": 2.37, "tensor": [[2.0, -0.54, 0.18], [-0.43, 2.42, -0.32], [-0.01, -0.04, 2.7]]}, {"site": "Mn2", "mean": 2.65, "tensor": [[2.94, 0, 0.11], [0, 2.63, 0], [-0.05, 0, 2.38]]}, {"site": "Ge", "mean": 2.79, "tensor": [[2.32, 0, -0.05], [0, 2.53, 0], [-0.04, 0, 3.52]]}, {"site": "S1", "mean": -1.93, "tensor": [[-2.34, 0, 0.05], [0, -1.51, 0], [0.18, 0, -1.94]]}, {"site": "S2", "mean": -1.92, "tensor": [[-1.48, 0, -0.06], [0, -1.41, 0], [-0.04, 0, -2.86]]}, {"site": "S3", "mean": -1.98, "tensor": [[-1.72, 0.25, 0], [0.32, -2.33, 0.08], [-0.07, 0.17, -1.9]]}]}, "ground_state": {"method": "r²SCAN", "program": "dft", "energy_above_hull_meV_per_atom": 0, "magnetic_order": "antiferromagnetic"}, "notes_on_the_results": {"notes": ["Where the gap without exact exchange is narrow or closed, as it is here, HSE06's electronic permittivity can be far off.", "The remaining notes are on the crystal's structure and ground state.", "Without a U, the gap in r²SCAN of a compound with moments on an open d shell can be several times too narrow."]}, "run_times": {"this_property": ["HSE06 single point (28 atoms, 18 k-points, spin-polarised): 77 s on 16 vCPUs (Intel Xeon).", "HSE06 DFPT permittivity and Born charges with their ground state (28 atoms, 18 k-points, further k-points of its own for the field's response, spin-polarised): 60 min on 32 vCPUs (Intel Xeon).", "Together these used 32 vCPU-hours."]}}